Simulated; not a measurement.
{"formula": "Rh6Zn5B", "space_group": "Immm", "property": "orbital make-up of the electronic states", "method": {"name": "r²SCAN, with Löwdin's projections of the states", "program": "our DFT code", "known_error": "In our tests on 61 crystals, our DFT code and VASP agreed within 0.05 eV on a centre and 1 point on a share nine times in ten, but another choice of orbitals often changes a share by 10 to 60% of itself, and typically moves a centre by 0.1 eV, or by 0.3 for an early metal's d and 0.7 for a metal's p."}, "notes": ["Our DFT code projects the states on free atoms' orbitals, made orthogonal by Löwdin's method, and our own script averages over energy, so counts and shares are approximate.", "A shell's centre is the mean energy of the middle 80% of its filled states, over all its element's atoms, and its marks are the means around their 10% and 90% points. Its count includes its share of the bonds, so a formally empty shell has one too.", "In our tests against measurement (in arXiv:1505.05245 and arXiv:2007.11150), r²SCAN put the d states of Zn and Cd 1.6 to 3.2 eV too high.", "Energies are from the Fermi level, and states are counted down to −12 eV, or −17 for Zn 3d and B 2p. A shell may have gaps between its marks, so its centre is a mean and needn't be a level. Weight in a distant band can pull a mark far out, and the centre too.", "Densities of states are of both spins, and are converged to about 5%, except beside narrow peaks and in dips. Those at the Fermi level are averaged over about 0.1 eV, so beside a steep edge they take in its tail.", "The rest of the states lies in shells that aren't named, such as most elements' outer s, or in no orbital, as between the atoms. Most metals' empty p shells aren't projected on, so their neighbours' counts and shares take in part of that weight."], "structure": {"cell": {"a": 4.154, "b": 5.971, "c": 12.309}, "sites": [["Rh", "4g", 0, 0.2779, 0], ["Rh", "8l", 0, 0.2317, 0.3461], ["Zn", "2b", 0, 0.5, 0.5], ["Zn", "4i", 0, 0, 0.1639], ["Zn", "4j", 0.5, 0, 0.3171], ["B", "2c", 0.5, 0.5, 0]], "relaxed_in": "r²SCAN", "starting_structure": "a calculated one from the Alexandria database"}, "values": {"filled_shells": {"Rh 4d": {"electrons_per_atom": 8.6, "centre_eV": -2.25, "lower_mark_eV": -5.2, "upper_mark_eV": -0.5}, "Zn 3d": {"electrons_per_atom": 10.0, "centre_eV": -6.93, "lower_mark_eV": -7.3, "upper_mark_eV": -5.9}, "B 2p": {"electrons_per_atom": 2.4, "centre_eV": -3.86, "lower_mark_eV": -6.5, "upper_mark_eV": -1.1}}, "states_at_the_fermi_level_per_eV_per_atom": 0.43, "mean_states_per_eV_per_atom_in_ranges_from_the_fermi_level": {"−1.5 to 0 eV": 1.12, "−0.3 to 0 eV": 0.7, "0 to 0.3 eV": 0.37, "0 to 1.5 eV": 0.25}, "shares_at_the_fermi_level_percent": {"Rh 4d": 76, "B 2p": 4, "Zn 3d": 2, "the rest": 18}, "states_at_the_fermi_level_per_eV_per_atom_of_its_element": {"Rh 4d": 0.66, "Zn 3d": 0.021, "B 2p": 0.2}}, "ground_state": {"method": "r²SCAN", "program": "our DFT code", "energy_above_hull_meV_per_atom": 83, "magnetic_order": "none"}, "notes_on_the_results": {"notes": ["Within 1.5 eV of the Fermi level the density of states, per eV and atom and averaged over about 0.1 eV, is highest (1.46) at −0.45 eV. Within 1.5 eV of the Fermi level it is lowest (0.14) at +0.95 eV."]}, "run_times": {"this_property": ["Our DFT code, r²SCAN single point with density of states (12 atoms, 9×9×9 k-mesh, 17×17×17 k-mesh for the density of states): 81 s on 16 vCPUs (Intel Xeon)."]}}